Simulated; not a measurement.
{"layers_of": "Me-amd", "formula": "C4H9N2", "series": "Only the coverage changes.", "abbreviations": {"Me-amd": "N,N'-dimethylacetamidinate, C4H9N2"}, "face": "CoAl(110)", "about": "Part of a network of reactions for the thermal atomic layer deposition of CoAl on itself. The slab was cut from the crystal at rev-vdW-DF2's lattice (a = 2.839 Å), and is 6.2 Å thick, with its lowest 50% of atoms held and Al and Co outermost. It's the face that NiAl and RhAl have lowest in rev-vdW-DF2, and its surface energy is 5% above that of CoAl's own lowest, (210), at the middle of the film's range of chemical potentials. In rev-vdW-DF2's tests of this slab with Cl, CO and an adatom, a finer k-mesh than the energies' moved an energy of adsorption by up to 0.02 eV (0.8%), a wider cell (where the site was the same) by 0.006 eV (0.3%), and more held layers by 0.04 eV (1.9%), where the percentages are of those energies' mean size. The clean slab has no moment in rev-vdW-DF2, but r²SCAN+rVV10 has a magnetic state that is 41 meV an atom lower, which isn't used.", "method": "Plane-wave PAW DFT in our DFT code. rev-vdW-DF2 made the structures and vibrations, from starts that learned potentials proposed, and r²SCAN+rVV10, optB88-vdW and RPBE are single points on those structures. optB88-vdW is close kin to rev-vdW-DF2, so their agreement shows little. RPBE has no dispersion, so it binds large fragments too weakly, to the slab and to each other. A star marks what is adsorbed. Energies are electronic, with no zero-point energy unless they say so. PET-MAD ran with D3 dispersion. The slab is Al32Co32, with its lowest 32 atoms held, in a cell of 0.91 nm² by 25 Å, with a dipole correction. Its k-mesh is 2×2 shifted for structures and 3×3 shifted for energies, which are extrapolated from a Gaussian smearing of 0.2 eV. Each energy had a search for lower electronic states. rev-vdW-DF2's also tested for a magnet, and the other methods have spin only where it found one. Each layer is the lowest that was found with every copy whole and touching the slab, and with no atom of the slab over about 1.8 Å from its site. It has to repeat with the cell, so an order that doesn't fit is missed. Copies may not come within bonding distance, of about 1.25 single bonds, except by metal, Si or B atoms, or as bare P. Nothing here tests a layer against breaking up, or against a compound of the film. The cell holds only a few copies, and some counts can't pack evenly in it. So where the binding jumps, and by how much, depends on the cell as well as on the ligand. ", "known_errors": ["Against 9 binding energies of H, O and small molecules on Ru, Rh and Ir, derived from measurements, the mean absolute error was 0.33 eV (29% of the mean size) in rev-vdW-DF2, 0.49 (43%) in r²SCAN+rVV10, 0.33 (29%) in optB88-vdW and 0.29 (25%) in RPBE. In rev-vdW-DF2, all of them were too strong. RPBE's error is mostly that of NH₃ and two alkanes, which it binds too weakly or not at all. In rev-vdW-DF2, 7 differences between them of over 0.2 eV (0.61 on average) were 25% off, and 100% had the right sign. So rev-vdW-DF2 missed our pass mark (0.2 eV and 25%, with differences under 50% off and 85% right in sign). Trends between faces are barely tested. No measured case had a halogen, a precursor or a large ligand, or was on Mo or a compound.", "Against the 7 densest layers seen in vacuum on Ru and Rh, the mean absolute error was 0.10 of a layer (17% of the mean size) in rev-vdW-DF2, 0.14 (23%) in r²SCAN+rVV10, 0.10 (17%) in optB88-vdW and 0.08 (14%) in RPBE. Ours end where one more molecule binds by under 30 kT, partly at assumed temperatures, and Cl's and Br's were 56% and 31% too dense in rev-vdW-DF2, though slow sticking may limit the measured ones. Against 2 measured falls of binding with coverage on Ru, the mean absolute error was 0.18 eV (41% of the mean size) in rev-vdW-DF2, 0.15 (34%) in r²SCAN+rVV10, 0.18 (40%) in optB88-vdW and 0.07 (16%) in RPBE. So rev-vdW-DF2 met our pass mark (20% in the layers, and 0.2 eV and 50% in the falls). No measured case was of a large ligand, or on Mo or a compound.", "For 42 random fragments and faces, a search twice as long from another seed differed by 0.010 eV a copy on average over 216 counts (4% of their mean change with coverage), and 0.24 at worst, where no atom of the slab had moved by over 0.8 Å. Where one had, it was 0.037 eV a copy on average over 69 counts (11% of their mean change with coverage), and 0.23 at worst.", "In 54 random cases with no spin in the narrower cells, VASP's r²SCAN+rVV10 gave the changes in a copy's mean energy with coverage within 0.011 eV of this program's on average (2.4% of their mean size), and 0.05 eV at worst."], "search": "At each count the learned potential PET-MAD began 80 to 96 relaxations, of ordered and random arrangements and of changes to the lowest. Another learned potential also ranked the lowest, with short anneals. DFT relaxed up to 5 of each count, and a lower one may exist.", "reaction": "4 CH4(g) + 2 NH3(g) → Me-amd* + 6.5 H2(g)", "how_to_read": "A further copy's energy is the mean for those added since the row before. Structures have z from the clean slab's highest atom, and leave out H. Distances between copies leave out H.", "clean_face_in_rev-vdW-DF2": {"sides_Å": [[9.83, 0.0], [-3.28, 9.27]], "repeats_of_its_smallest_cell": 8, "work_function_eV": 5.0, "highest_atoms_Å": "Al 4.92 6.95 -2.12; Al 0.00 6.95 -2.12; Al 3.28 4.64 -2.12; Al 6.56 2.32 -2.12; Al -1.64 4.64 -2.12; Al 1.64 2.32 -2.12; Al 1.64 9.27 -2.12; Al -3.28 9.27 -2.12; Co 5.74 4.64 -2.14; Co 0.82 4.64 -2.14; Co 4.10 2.32 -2.14; Co 4.10 9.27 -2.14; Co -0.82 2.32 -2.14; Co -0.82 9.27 -2.14; Co 2.46 6.95 -2.14; Co -2.46 6.95 -2.14; Al 6.56 5.80 0.00; Al 1.64 5.79 0.00; Al 4.92 3.48 0.00; Al 8.19 1.16 0.00; Al 0.00 3.48 0.00; Al 3.28 1.16 0.00; Al 3.28 8.11 0.00; Al -1.64 8.11 0.00; Co 4.10 5.80 -0.20; Co -0.82 5.80 -0.20; Co 2.46 3.48 -0.20; Co 5.74 1.16 -0.20; Co 7.37 3.48 -0.20; Co 0.82 1.16 -0.20; Co 0.82 8.11 -0.20; Co 5.73 8.11 -0.20"}, "layers": [{"copies": 1, "per_nm²": 1.1, "each_further_copy_eV": {"rev-vdW-DF2": 2.82, "r²SCAN+rVV10": 3.19, "optB88-vdW": 2.75, "RPBE": 4.9, "range": "2.15 eV, 63% of their mean size (0.44 eV without RPBE)", "signs": "agree"}, "in_rev-vdW-DF2": {"copies_by_their_bonds": {"N to 1 Co (×2)": 1}, "bonds_to_the_slab_Å": {"N–Co": "1.93"}, "mean_bader_charge_e": -0.49, "work_function_eV": 3.75, "largest_move_of_a_slab_atom_Å": 0.18, "structure_Å": "C 0.32 7.28 2.72; N 1.01 8.28 1.89; C 1.76 9.18 2.55; C 1.95 9.05 4.04; N 2.36 10.19 1.89; C 3.08 11.17 2.72"}}, {"copies": 2, "per_nm²": 2.2, "each_further_copy_eV": {"rev-vdW-DF2": 2.83, "r²SCAN+rVV10": 3.25, "optB88-vdW": 2.68, "RPBE": 5.15, "range": "2.47 eV, 71% of their mean size (0.57 eV without RPBE)", "signs": "agree"}, "mean_of_all_copies_eV": {"rev-vdW-DF2": 2.83, "r²SCAN+rVV10": 3.22, "optB88-vdW": 2.71, "RPBE": 5.03}, "in_rev-vdW-DF2": {"copies_by_their_bonds": {"N to 1 Co (×2)": 2}, "bonds_to_the_slab_Å": {"N–Co": "1.94"}, "to_the_nearest_other_copy_Å": "3.90", "mean_bader_charge_e": -0.54, "work_function_eV": 3.12, "largest_move_of_a_slab_atom_Å": 0.19, "structure_Å": "C 7.93 4.27 2.73; N 7.23 3.28 1.91; C 6.67 2.25 2.56; C 6.85 2.14 4.06; N 5.96 1.31 1.91; C 5.30 0.29 2.74; C 6.28 8.91 2.73; N 5.59 7.91 1.91; C 5.03 6.88 2.56; C 5.21 6.78 4.06; N 4.32 5.94 1.91; C 3.66 4.92 2.73"}}, {"copies": 3, "per_nm²": 3.3, "each_further_copy_eV": {"rev-vdW-DF2": 3.75, "r²SCAN+rVV10": 4.27, "optB88-vdW": 3.5, "RPBE": 6.62, "range": "3.12 eV, 69% of their mean size (0.77 eV without RPBE)", "signs": "agree"}, "mean_of_all_copies_eV": {"rev-vdW-DF2": 3.13, "r²SCAN+rVV10": 3.57, "optB88-vdW": 2.97, "RPBE": 5.56}, "in_rev-vdW-DF2": {"copies_by_their_bonds": {"N to 1 Co (×2)": 2, "N to 1 Al; N to 1 Co": 1}, "bonds_to_the_slab_Å": {"N–Al": "1.97", "N–Co": "1.93 to 2.01"}, "to_the_nearest_other_copy_Å": "3.05 to 3.19", "mean_bader_charge_e": -0.66, "work_function_eV": 2.68, "largest_move_of_a_slab_atom_Å": 0.27, "structure_Å": "C 6.15 2.10 2.68; N 5.52 1.05 1.89; C 4.73 0.19 2.55; C 4.51 0.37 4.04; N 4.13 -0.82 1.90; C 3.31 -1.72 2.70; C 2.78 5.43 2.76; N 4.04 5.45 2.01; C 5.13 5.38 2.77; C 5.01 5.23 4.27; N 6.35 5.46 2.20; C 7.53 5.22 3.02; C -5.21 8.38 2.77; N -4.20 8.96 1.88; C -3.32 9.76 2.52; C -3.36 9.86 4.03; N -2.45 10.49 1.83; C -1.65 11.47 2.58"}}, {"copies": 4, "per_nm²": 4.4, "each_further_copy_eV": {"rev-vdW-DF2": 5.62, "r²SCAN+rVV10": 5.81, "optB88-vdW": 5.55, "RPBE": 9.78, "range": "4.23 eV, 63% of their mean size (0.26 eV without RPBE)", "signs": "agree"}, "mean_of_all_copies_eV": {"rev-vdW-DF2": 3.75, "r²SCAN+rVV10": 4.13, "optB88-vdW": 3.62, "RPBE": 6.61}, "in_rev-vdW-DF2": {"copies_by_their_bonds": {"H to 1 Co; N to 1 Al; N to 1 Al and 1 Co": 4}, "bonds_to_the_slab_Å": {"H–Co": "1.71", "N–Al": "2.07 to 2.32", "N–Co": "2.04"}, "to_the_nearest_other_copy_Å": "2.95", "mean_bader_charge_e": -0.88, "work_function_eV": 1.92, "largest_move_of_a_slab_atom_Å": 0.19, "structure_Å": "C 4.61 6.47 2.08; N 5.83 7.11 1.63; C 6.73 7.44 2.58; C 6.50 7.11 4.04; N 7.84 8.03 2.18; C 8.86 8.28 3.17; C 1.33 1.83 2.08; N 2.55 2.48 1.63; C 3.45 2.80 2.58; C 3.23 2.47 4.04; N 4.57 3.39 2.18; C 5.59 3.65 3.17; C 8.54 5.08 2.08; N 8.34 3.72 1.63; C 8.34 2.76 2.58; C 8.57 3.07 4.05; N 8.16 1.51 2.18; C 8.26 0.46 3.17; C 1.99 9.71 2.08; N 1.79 8.35 1.63; C 1.78 7.39 2.58; C 2.02 7.71 4.05; N 1.60 6.15 2.18; C 1.70 5.10 3.17"}}], "denser_layers": "With 5 copies DFT's relaxations left no such layer: a copy rose out of contact with the slab (1 start). So the last row is where the search ended, and a real layer may saturate before or after it.", "whether_the_methods_agree_on_further_copies": {"margin_eV": 0.05, "on_each_member's_sign": {"agree": 4, "disagree": 0}, "on_each_pair's_order": {"agree": 5, "disagree": 1}}, "run_times": ["a search for a fragment's layers with the learned potential PET-MAD (139 atoms): 2,071 s on 16 vCPUs (AMD EPYC).", "anneals by molecular dynamics, and relaxations with a learned potential, and not DFT, 5 runs (79 to 139 atoms): 108 to 135 s each on one shared H100.", "relaxations with a learned potential, and not DFT, 5 runs (79 to 139 atoms): 2 to 4 s each on one shared H100.", "rev-vdW-DF2 relaxation of a slab in our DFT code, 18 runs (64 to 139 atoms): 17 to 850 s each on 16 vCPUs (AMD EPYC, Intel Xeon).", "rev-vdW-DF2 single point on a slab in our DFT code, with a search for lower electronic states, 6 runs (64 to 124 atoms): 11 to 595 s each on 16 vCPUs (AMD EPYC).", "r²SCAN+rVV10 single point on a slab in our DFT code, with a search for lower electronic states, 5 runs (64 to 124 atoms): 66 to 146 s each on 16 vCPUs (AMD EPYC, Intel Xeon).", "optB88-vdW single point on a slab in our DFT code, with a search for lower electronic states, 5 runs (64 to 124 atoms): 23 to 117 s each on 16 vCPUs (AMD EPYC, Intel Xeon).", "RPBE single point on a slab in our DFT code, with a search for lower electronic states, 5 runs (64 to 124 atoms): 18 to 110 s each on 16 vCPUs (AMD EPYC, Intel Xeon)."]}